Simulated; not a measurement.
{"formula": "Sc2NiPt2Zn", "space_group": "Ibam", "property": "electric field gradients and quadrupole couplings", "method": {"name": "r²SCAN", "program": "our DFT code", "known_error": "These runs use's own PAW data, which differ from the ground state's."}, "notes": ["The gradients are for atoms at rest. Vzz is the tensor's principal value of largest size. A coupling is the size of eQVzz/h, for the isotope's tabulated quadrupole moment Q (Stone, IAEA, INDC(NDS)-0833, 2021).", "Spin–orbit coupling is left out, which can move the gradients at and beside Pt. In our tests it moved some heavy elements' by next to nothing, and Bi's in Bi₂Se₃ by over half.", "We haven't compared a gradient at Pt with measurement, so the known error doesn't cover it."], "caution": "Some of these results are doubtful; see the notes after them.", "structure": {"cell": {"a": 5.357, "b": 13.896, "c": 5.374}, "sites": [["Sc", "8j", 0.2445, 0.3247, 0], ["Ni", "4a", 0, 0, 0.25], ["Pt", "8j", 0.2446, 0.1273, 0], ["Zn", "4b", 0.5, 0, 0.25]], "relaxed_in": "r²SCAN", "starting_structure": "a calculated one from the Alexandria database"}, "values": {"sites": {"Sc": {"Vzz_1e21_V_per_m2": 0.92, "asymmetry": 0.08, "isotope": "45Sc", "quadrupole_coupling_size_MHz": 4.9, "highest_NQR_line_MHz": 1.05}, "Ni": {"Vzz_1e21_V_per_m2": -0.9, "asymmetry": 0.71, "isotope": "61Ni", "quadrupole_coupling_size_MHz": 3.54, "highest_NQR_line_MHz": 1.91}, "Pt": {"Vzz_1e21_V_per_m2": -15.4, "asymmetry": 0.21, "Vzz_axis": "at 36° to its shortest bond (to Ni)"}, "Zn": {"Vzz_1e21_V_per_m2": 2.56, "asymmetry": 0.4, "isotope": "67Zn", "quadrupole_coupling_size_MHz": 7.54, "highest_NQR_line_MHz": 2.2}}}, "ground_state": {"method": "r²SCAN", "program": "our DFT code", "energy_above_hull_meV_per_atom": 77, "magnetic_order": "none"}, "notes_on_the_results": {"notes": ["By Löwdin's projections in our DFT code, Pt's d orbitals hold 9.11 electrons, and dxy + dx²−y² − (dxz + dyz)/2 − dz² is +0.02, with z along the axis of Vzz. These counts move charge from anions to cations, so they compare only between sites with like neighbours, and to about 0.03 electron. A positive imbalance makes Vzz more positive, but uneven p orbitals, which aren't counted, often outweigh it.", "The gradient at Pt is what is left of large parts that cancel.", "The gradient at Ni is less sure than the known error says. In our repeats of gradients over 0.3 × 10²¹ V/m² that passed our other checks, our DFT code's and VASP's sizes differed by over a quarter at 17 of 48 sites of Ni, against 4% of the sites of most other elements.", "At Sc, Ni and Zn, a coarser mesh of k-points may change the gradient by up to a quarter, or by 0.04 × 10²¹ V/m² where it is small."]}, "run_times": {"this_property": ["Our DFT code, r²SCAN single point with electric field gradients (12 atoms, 960 k-points): 2.3 min on 4 vCPUs (Intel Xeon).", "Our DFT code, r²SCAN single point with electric field gradients on a coarser k-mesh as a check (12 atoms, 480 k-points): 85 s on 4 vCPUs (Intel Xeon).", "Our DFT code, r²SCAN single point (12 atoms, 480 k-points): 30 s on 16 vCPUs (Intel Xeon).", "Together these used 23 vCPU-minutes."]}}